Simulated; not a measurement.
{"formula": "SrInAs", "space_group": "Pnma", "property": "Seebeck coefficient against doping and temperature", "of": {"carriers": "electrons"}, "method": {"name": "Boltzmann equation at a constant relaxation time, on r²SCAN's bands with spin–orbit coupling and without rVV10", "program": "The DFT code and BoltzTraP2 26.3.1", "known_error": "In our tests on six undoped semimetals at 300 K, it had the wrong sign in four, and missed the measured coefficients by 9 to 177 μV/K. In later tests with the DFT code on ScAs and WSi₂, whose bands overlap by over 1 eV, it had the right signs, and missed their small coefficients by up to 7 μV/K. Our only test on a doped crystal whose bands overlap by over 0.1 eV in r²SCAN was Cu₃SbSe₄, which is really a semiconductor, and there it missed measured coefficients by up to 340 μV/K. Our checks add no k-points between the lines that a note describes, so a value can occasionally be off by several times what they show, above all where many bands cross near an edge, as in a supercell."}, "notes": ["Each mass is that of one parabolic band with as many electrons and the same conductivity or Seebeck coefficient. Those are of the electrons alone, and count the undoped crystal's own among them.", "The values without an axis are for grains of all orientations side by side.", "While one sign of carrier conducts, the coefficient depends on how the relaxation time changes with energy, and not on its length. The second set of values has scattering in proportion to the density of states, which in doped crystals missed measurements by more, nearly always falling short, and sometimes had the wrong sign. Among undoped semimetals it had the measured sign in CoSi, NbP, NbAs, TaAs and ScAs, but on r²SCAN's bands not in Fe₂VAl.", "Doping only moves the Fermi level in the static crystal's bands, which is crude at 10²¹ per cm³. Phonon drag and polarons are left out, and whether the crystal can be so doped or so heated isn't calculated."], "caution": "Some of these results are doubtful; see the notes after them.", "values": {"net_doping_per_cm3": [1e+18, 1e+19, 1e+20, 1e+21], "seebeck_coefficient_microvolt_per_K": {"300 K": [-10, -10, -15, -23], "600 K": [-7, -7, -16, -41], "900 K": [-2, -3, -12, -51]}, "seebeck_coefficient_with_scattering_by_density_of_states_microvolt_per_K": {"300 K": [8, 7, -1, -6], "600 K": [41, 40, 30, -6], "900 K": [62, 62, 56, 9]}, "seebeck_coefficient_by_axis_microvolt_per_K": {"a": {"300 K": [-42, -42, null, -25], "600 K": [-68, -68, -71, -50], "900 K": [-78, -79, -82, -70]}, "b": {"300 K": [24, 24, 22, null], "600 K": [51, 51, 47, -9], "900 K": [65, 65, 62, -1]}, "c": {"300 K": [null, null, null, -30], "600 K": [-81, -81, -83, -55], "900 K": [-91, -92, -94, -74]}}, "conductivity_over_relaxation_time_1e18_per_ohm_m_s": {"300 K": [36, 36, 37, 62], "600 K": [40, 40, 41, 61], "900 K": [46, 46, 47, 62]}, "conductivity_over_relaxation_time_by_axis_1e18_per_ohm_m_s": {"a": {"300 K": [20, 20, null, 54], "600 K": [22, 23, 25, 51], "900 K": [25, 25, 27, 49]}, "b": {"300 K": [59, 59, 55, null], "600 K": [66, 66, 62, 49], "900 K": [77, 76, 72, 56]}, "c": {"300 K": [29, 30, null, 87], "600 K": [33, 33, 37, 83], "900 K": [37, 38, 41, 80]}}, "undoped_seebeck_coefficient_microvolt_per_K": {"300 K": -10, "600 K": -6, "900 K": -2}, "undoped_seebeck_coefficient_with_scattering_by_density_of_states_microvolt_per_K": {"300 K": 8, "600 K": 41, "900 K": 62}, "undoped_seebeck_coefficient_by_axis_microvolt_per_K": {"a": {"300 K": -42, "600 K": -68, "900 K": -78}, "b": {"300 K": 24, "600 K": 51, "900 K": 65}, "c": {"300 K": null, "600 K": -81, "900 K": -91}}, "undoped_conductivity_over_relaxation_time_1e18_per_ohm_m_s": {"300 K": 36, "600 K": 40, "900 K": 46}, "undoped_conductivity_over_relaxation_time_by_axis_1e18_per_ohm_m_s": {"a": {"300 K": 20, "600 K": 22, "900 K": 25}, "b": {"300 K": 59, "600 K": 66, "900 K": 77}, "c": {"300 K": 29, "600 K": 33, "900 K": 37}}, "undoped_carriers_of_each_sign_per_cm3": {"300 K": 1.7e+20, "600 K": 2.2e+20, "900 K": 2.9e+20}, "fermi_level_above_the_conduction_band_bottom_eV": {"300 K": [0.07, 0.08, 0.09, 0.25], "600 K": [0.07, 0.07, 0.09, 0.24], "900 K": [0.05, 0.06, 0.07, 0.23]}, "conductivity_mass_in_electron_masses": {"300 K": [0.32, 0.32, 0.34, 0.48], "600 K": [0.37, 0.37, 0.38, 0.51], "900 K": [0.43, 0.43, 0.44, 0.55]}, "seebeck_mass_in_electron_masses": {"300 K": [1.1, 1.1, 1.1, 0.97], "600 K": [1.1, 1.1, 1.1, 1.0], "900 K": [1.1, 1.1, 1.1, 1.1]}, "highest_power_factor_over_relaxation_time_1e10_W_per_m_K2_s": {"300 K": 3.6, "600 K": 10, "900 K": 16}, "doping_at_that_power_factor_per_cm3": {"300 K": 7e+20, "600 K": 1e+21, "900 K": 1e+21}, "seebeck_coefficient_at_that_power_factor_microvolt_per_K": {"300 K": -26, "600 K": -41, "900 K": -51}, "overlap_of_these_bands_eV": 0.3}, "structure": {"cell": {"a": 7.636, "b": 4.829, "c": 9.417}, "sites": [["Sr", "4c", 0.134, 0.25, 0.1635], ["In", "4c", 0.4894, 0.25, 0.9233], ["As", "4c", 0.1481, 0.25, 0.8291]], "relaxed_in": "r²SCAN+rVV10", "starting_structure": "a calculated one from the Alexandria database"}, "ground_state": {"method": "r²SCAN+rVV10", "program": "dft", "energy_above_hull_meV_per_atom": 13, "magnetic_order": "none"}, "notes_on_the_results": {"notes": ["The undoped crystal's own electrons and holes change the coefficient by 10 μV/K or more up to 10²⁰ per cm³ at 300 K, up to 10²¹ at 600 K and up to 10²¹ at 900 K, and the second set's often at heavier doping and lower temperature too. Those values hang on the overlap, and on giving electrons and holes the same relaxation time. r²SCAN can close a real gap. HSE06 gives these bands no gap.", "The bands have an overlap of 0.30 eV, against an overlap of 0.30 eV without spin–orbit coupling. A narrow gap or an overlap can change much with the method, and these results with it.", "Within 0.3 eV of their bottom, the conduction bands have minima at a point near k = (0.35, 0.05, 0.42) (8 valleys), at Γ (one valley, 0.12 eV higher), at a point near k = (0, 0, 0.33) (2 valleys, 0.17 eV higher) and at a point near k = (0.15, 0, 0.31) (4 valleys, 0.29 eV higher). Here k is in the reciprocal axes of the conventional cell. Valleys with a barrier of under 15 meV between them count as one. Where two bands cross, the interpolation can make the crossing look like a valley.", "The sums count the calculated bands' states within 1.2 eV of the band edges, with BoltzTraP2's limit on the Fermi function's argument (fd._FD_XMAX) set to 60. For the second set, our script finds the mean squared velocity at each energy in bins of 0.005 meV, on up to eight randomly shifted k-meshes.", "BoltzTraP2 interpolated the bands from 1,627 k-points that symmetry leaves distinct, and misses further points near the edges by about 2 meV. The crystal's lattice planes lie up to 9.4 Å apart, so each k-point near a band edge was put on a line of 12 across the zone, at right angles to those planes. As a check, the sums were repeated with lines of half as many, and with a Fourier series that is smoother from one line to the next, and on a coarser mesh of the interpolated bands, each time with other random shifts. That changes the given tables of Seebeck coefficients and conductivities by 5% or less, with a coefficient's size taken as at least 86 μV/K and at most 500. Any that it changes by over 5%, or doesn't give, is null, as is an axis's coefficient wherever its conductivity is. So is any mass or power factor that rests on one, or itself changes by over 10%, or whose best doping isn't settled.", "If the real crystal has a gap, even HSE06 may leave it too narrow or closed, since the structure was relaxed without one, which can move the bonds that set it.", "The undoped values hang on the overlap, and the coefficient above all on the assumption that electrons and holes have the same relaxation time. At 300, 600 and 900 K the two sets disagree even in its sign, so the bands alone don't settle it.", "The highest power factor is sought among the dopings of 10¹⁷ to 10²¹ per cm³ that give the coefficient the carriers' own sign, and leave the Fermi level within 0.5 eV of the overlap. At 600 and 900 K it is still rising at one of those limits. At 300, 600 and 900 K its coefficient is under 100 μV/K in size, so the carriers' own conduction of heat would leave a poor thermoelectric."]}, "run_times": {"this_property": ["r²SCAN single point, 2 runs (12 atoms): 11 s (45 k-points) and 29 s (240 k-points) on 4 vCPUs (AMD EPYC).", "r²SCAN single point with band energies, 2 runs (12 atoms, 144 k-points): 21 s (bands at 137 k-points) and 38 s (bands at 398 k-points) on 16 vCPUs (AMD EPYC).", "r²SCAN single point with band energies, 2 runs (12 atoms, 144 k-points): 23 s (bands at 21 k-points) and 28 s (bands at 15 k-points) on 4 vCPUs (AMD EPYC).", "r²SCAN+SOC single point with band energies, 6 runs (12 atoms, 144 k-points): from 21 s (bands at 28 k-points) to 1.9 min (bands at 124 k-points) on 16 vCPUs, summing to 7.3 min.", "r²SCAN+SOC single point with band energies, 4 runs (12 atoms, 144 k-points): from 2.1 min (bands at 248 k-points) to 4.3 min (bands at 249 k-points) on 16 vCPUs (Intel Xeon), summing to 12 min.", "BoltzTraP2, band interpolation and Boltzmann transport, 4 runs (12 atoms, 9 bands): from 20 s to 63 s (both of those: 1,627 irreducible k-points) on 4 vCPUs, summing to 2.6 min.", "BoltzTraP2, band interpolation and search for valleys (12 atoms, 9 bands, 640 irreducible k-points): 9 s on 4 vCPUs (Intel Xeon).", "Together these used 5.6 vCPU-hours."]}}